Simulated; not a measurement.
{"formula": "Ba5Sm8Mn4O21", "space_group": "I4/m", "property": "Bader charges", "method": {"name": "r²SCAN+U (U = 1.7 eV on Mn), with Bader's analysis of the density", "program": "our DFT code", "known_error": "In our tests on ten compounds of lanthanides with 4f in the core, our DFT code's charge on the lanthanide was 0.03 to 0.08 e higher than VASP's, and no other element's differed by more."}, "notes": ["A Bader charge is not an oxidation state: in a salt it's usually smaller, and in an alloy it also counts how the atoms share the space.", "Our own script averages the atoms' charges, and gives any maximum of the density on a bond between two like atoms of a non-metal or metalloid to those atoms.", "The remaining notes are on the crystal's structure and ground state.", "Sm is calculated as trivalent, with its 4f electrons held in the core, so their moment and levels are left out. Its PAW file is pslibrary's, regenerated with an added f projector that was set by agreement with VASP.", "Sm's empty 4f level may really lie below the conduction band, and narrow the gap.", "In our tests on oxides of divalent Mn or Ni, the gap in r²SCAN with a U was mostly too narrow, by up to 1.8 eV.", "r²SCAN+U can choose the wrong magnetic order, or give one to a crystal that really has none."], "structure": {"cell": {"a": 14.111, "c": 5.843}, "sites": [["Ba", "2a", 0, 0, 0], ["Ba", "8h", 0.1371, 0.4676, 0], ["Sm", "8h", 0.1687, 0.7529, 0], ["Sm", "8h", 0.3569, 0.5886, 0], ["Mn", "8h", 0.0402, 0.2514, 0], ["O", "2b", 0, 0, 0.5], ["O", "8h", 0.0341, 0.6245, 0], ["O", "16i", 0.047, 0.8213, 0.2487], ["O", "16i", 0.1477, 0.2594, 0.247]], "relaxed_in": "r²SCAN+U (U = 1.7 eV on Mn)", "starting_structure": "a measured one from the Crystallography Open Database"}, "values": {"mean_charges_e": {"Ba": 1.53, "Sm": 2.12, "Mn": 1.41, "O": -1.44}, "mean_basin_volumes_Å3": {"Ba": 24.1, "Sm": 15.0, "Mn": 10.4, "O": 14.3}}, "ground_state": {"method": "r²SCAN+U", "program": "our DFT code", "energy_above_hull_meV_per_atom": 0, "magnetic_order_without_4f_moments": "antiferromagnetic"}, "run_times": {"this_property": ["Our DFT code, r²SCAN+U single point with Bader charges (76 atoms, 48 k-points, spin-polarised): 3.3 min on 32 vCPUs (AMD EPYC)."]}}